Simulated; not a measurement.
{"material": "amorphous Al₃₉Si₃₅Ba₂₆ oxide", "nominal_atomic_percent": {"Al": 15.32, "Ba": 10.22, "O": 60.71, "Si": 13.75}, "how_its_cells_were_made": "The learned potential PET-MAD-S 1.6 cooled 6 melts of about 102 atoms (starting temperature 3900 to 4500 K) at 85 to 98 K/ps, with its pressure corrected to DFT's, to 45% of their starting temperature, and then to 300 K in a few ps. VASP, in r²SCAN+rVV10 without spin, then relaxed each glass's atoms and volume at 0 K. Springs kept the hot anions from pairing. So fast a quench leaves more disorder than a real glass has, and the composition may really crystallise or unmix.", "cell": "Number 3 of 6. One cell's values scatter about the glass's.", "atoms_in_the_cell": {"Al": 14, "Ba": 10, "O": 59, "Si": 14}, "structure": {"method": "A learned potential's quench, last relaxed in r²SCAN+rVV10 by our DFT code.", "cubic_cell_side_angstrom": 11.413, "positions_angstrom": {"Al": [[1.09, 10.55, 11.03], [10.95, 1.04, 6.1], [2.19, 1.93, 11.27], [2.17, 11.06, 6.72], [8.16, 7.89, 8.41], [3.35, 7.25, 2.8], [11.0, 6.33, 8.23], [5.63, 6.1, 3.88], [8.44, 0.2, 10.95], [3.17, 1.13, 9.08], [2.49, 4.68, 3.94], [6.35, 8.9, 3.51], [3.05, 8.32, 11.33], [8.28, 6.72, 2.87]], "Ba": [[0.96, 10.17, 3.13], [2.97, 5.2, 9.81], [7.69, 3.32, 0.68], [9.95, 8.02, 5.59], [10.35, 3.19, 9.13], [4.14, 3.24, 6.47], [5.96, 6.78, 0.24], [4.83, 11.0, 0.62], [4.55, 8.93, 8.14], [7.74, 0.73, 4.84]], "O": [[4.66, 8.81, 10.81], [7.03, 0.13, 7.81], [5.87, 5.87, 5.58], [3.29, 3.15, 3.5], [10.96, 3.95, 3.38], [9.05, 10.38, 3.27], [10.36, 7.57, 11.27], [7.97, 8.14, 10.15], [8.49, 9.38, 7.44], [6.96, 5.52, 2.82], [6.65, 7.33, 7.73], [3.48, 0.4, 3.54], [0.07, 0.01, 0.75], [9.59, 1.56, 11.04], [3.33, 6.99, 1.03], [11.37, 5.46, 1.11], [7.85, 0.5, 1.31], [4.35, 6.16, 7.79], [0.68, 11.19, 5.81], [8.23, 7.5, 1.3], [0.3, 9.64, 9.81], [5.17, 7.68, 3.11], [0.56, 2.54, 0.05], [2.07, 0.42, 10.32], [6.5, 4.62, 7.7], [6.76, 9.68, 1.98], [11.36, 5.65, 9.83], [11.22, 5.11, 7.0], [5.27, 1.26, 5.26], [4.65, 0.11, 9.14], [3.89, 5.69, 3.65], [9.06, 11.0, 9.44], [5.8, 4.49, 10.32], [2.37, 8.42, 3.52], [7.7, 7.89, 4.08], [9.38, 6.82, 7.91], [2.21, 9.68, 0.63], [8.94, 9.88, 0.48], [2.12, 9.8, 7.93], [7.94, 3.17, 9.47], [5.69, 2.37, 8.55], [9.15, 5.11, 11.2], [10.26, 1.64, 4.58], [1.33, 5.75, 3.22], [0.47, 7.77, 7.83], [3.6, 10.55, 5.85], [9.99, 6.36, 3.25], [1.13, 1.69, 3.27], [0.07, 2.54, 6.81], [2.3, 7.91, 9.76], [3.28, 2.58, 10.11], [1.94, 3.94, 8.01], [9.48, 0.39, 6.89], [6.79, 0.69, 10.42], [2.66, 1.16, 7.46], [1.81, 4.13, 5.43], [10.23, 1.96, 2.03], [5.72, 10.31, 4.34], [2.97, 1.59, 1.36]], "Si": [[2.75, 1.76, 2.95], [10.51, 5.92, 11.21], [10.86, 1.49, 0.61], [6.52, 3.75, 9.09], [4.52, 11.33, 4.8], [8.91, 8.26, 0.05], [8.2, 10.44, 1.93], [1.24, 8.77, 8.83], [5.83, 6.03, 7.19], [11.04, 2.35, 3.38], [11.25, 5.43, 2.73], [6.1, 0.84, 8.97], [0.93, 3.95, 6.78], [8.59, 10.92, 7.94]]}}, "density": {"method": "The volume that VASP's r²SCAN+rVV10 gave after the learned potential's quench.", "known_error": "It was 4% from the measured density (root mean square) in 45 oxide glasses and dense films.", "g_per_cm3": 3.45}, "thermal_conductivity": {"method": "Calculated by the harmonic theory of Allen and Feldman, in r²SCAN+rVV10 without spin, by our plane-wave PAW DFT code. That relaxed the cell's atoms again at its volume, to 0.003 eV/Å, and found its force constants by perturbation theory, at 500 eV and Γ. They were interpolated to 4×4×4 wavevectors, with the long-ranged forces of the Born charges. A mode's diffusivity sums its couplings to the others by the heat flux, and we gave that sum's delta function a Gaussian's standard deviation of 1.3 meV, which is four spacings of the lower half of the modes. The modes have Bose–Einstein statistics, and the structure is frozen at every temperature. Anharmonicity, the long free paths of sound waves, any electrons' heat and a film's interfaces are left out.", "known_error": "It usually reads low, and it failed its check on films. For about 55 bulk oxide glasses at room temperature, it gave a median 0.8 of the measured value, and 0.65 to 1.1 for eight in ten. About a quarter of those were measured as diffusivities, which we multiplied by our own heat capacities. For 19 oxide and nitride films the median was 0.8 too, but that range was 0.5 to 1.6, and it predicted the changes between one laboratory's films no better than assuming none. In–Zn and In–Ga–Zn oxides read 0.45 to 0.75, and no oxide of Hf or Zr could be checked. Other temperatures are nearly unchecked, and the cold values can be much lower still, as Si₃N₄'s was at 100 K.", "at_300_k_w_per_m_k": 0.731, "along_x_y_and_z_at_300_k_w_per_m_k": [0.719, 0.722, 0.751], "by_temperature_w_per_m_k": {"100 K": 0.381, "150 K": 0.518, "200 K": 0.613, "250 K": 0.681, "300 K": 0.731, "400 K": 0.797, "500 K": 0.838, "600 K": 0.863}}, "dielectric_response": {"method": "Perturbation theory in r²SCAN+rVV10 by our DFT code, on a shifted 2×2×2 mesh, with the ions' part from the harmonic modes at Γ. One soft mode can dominate that part in a cell.", "known_error": "These weren't themselves checked against measurements. In 356 oxide cells both constants were a median 2% above those of a method in VASP, whose static constant erred by about 25% against measured oxides. That one was 1.6 to 1.8 times too high for five of nine films with much La or Zr, and only 0.4 to 0.6 of the four highest measured constants, those of Nb₂O₅, SrTa₂O₆, LaLuO₃ and a bismuth borate.", "electronic_dielectric_constant": 2.59, "static_dielectric_constant": 8.74, "mean_born_charges_e": {"Al": 2.58, "Ba": 2.59, "O": -1.78, "Si": 3.08}}, "run_times": ["r²SCAN+rVV10 relaxation, perturbation theory with a field and Allen–Feldman sums in our DFT code (97 atoms): 470 s on 16 vCPUs (AMD EPYC)."]}